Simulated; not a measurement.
{"formula": "Ca2Fe2Ge2N", "space_group": "C2/m", "property": "magnetic moments under pressure", "method": {"name": "r²SCAN, from cells of slightly less and more volume with the shape and atoms relaxed, at 0 K", "program": "dft", "known_error": "In our tests of r²SCAN on three strongly magnetic metals, the net moment's fall with pressure was within 12% of the measured one in two of them, but three times too small in YFe₂, and in 29 crystals whose d ln m/d ln V was 1 or more, another meta-GGA found no magnetic order in half, and typically differed by a factor of two in the rest."}, "notes": ["The remaining notes are on the crystal's structure and ground state.", "A non-collinear magnetic order, of which none was calculated, may be lower.", "r²SCAN can give a metal moments that are too large, or that the real one lacks, and can choose the wrong order."], "caution": "The crystal's structure or ground state is in some doubt; see the notes after the results.", "values": {"log_moment_slope_with_log_volume": 0.72, "hydrostatic_bulk_modulus_GPa": 79.4}, "structure": {"cell": {"a": 10.915, "b": 3.965, "c": 7.043, "beta": 128.89}, "sites": [["Ca", "4i", 0.4386, 0, 0.7156], ["Fe", "4i", 0.1939, 0, 0.0811], ["Ge", "4i", 0.1522, 0, 0.696], ["N", "2a", 0, 0, 0]], "relaxed_in": "r²SCAN", "starting_structure": "a calculated one, made by putting other elements into a structure from the Materials Project or the Crystallography Open Database and relaxing it with the learned potential PET-OMat"}, "ground_state": {"method": "r²SCAN", "program": "dft", "energy_above_hull_meV_per_atom": 0, "magnetic_order": "antiferromagnetic"}, "notes_on_the_results": {"notes": ["With 2% less and more volume (steps of 0.02 in ln V), and the shape and atoms relaxed, in the same magnetic order, the pressure changes by +1.67 and −1.51 GPa, which is a bulk modulus of 79.4 GPa. Each 1% of volume changes a by 0.32%, b by 0.37% and c by 0.34%, and the angles too.", "The integral of the spin density's size, which is 0.85 μB per atom, changes by −1.51% when squeezed and by +1.38% when stretched, so d ln m/d ln V is 0.72.", "The remaining notes are on the crystal's structure and ground state.", "In its magnetic order, a distortion strains the crystal by up to 0.5% and shifts atoms by up to 0.01 Å, which is averaged out in the structure that is given."]}, "run_times": {"this_property": ["r²SCAN relaxation in a fixed cell, 11 runs (14 atoms, 420 k-points, spin-polarised): from 1.8 min (2 steps) to 3.2 min (4 steps) on 16 vCPUs (AMD EPYC), summing to 27 min."]}}